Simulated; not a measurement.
{"formula": "Sr2Pd4CuSb3", "space_group": "P-4m2", "property": "relaxed structure and formation energy", "method": {"name": "r²SCAN", "program": "dft", "known_error": "On compounds other than oxides and halides in our tests, it missed measured formation enthalpies by 0.06 eV per atom and volumes by 1.6% on average. Its competing phases and elements may have used any of our builds. Put on one zero, their energies agreed within 0.13 meV per atom in nine of ten, but about one magnetic run in fifty ended in another state."}, "notes": ["A learned potential took the relaxation's first steps, and DFT finished it. No distortion of lower symmetry was looked for, except any that an order of spins or orbitals brings, so the crystal may be unstable against one.", "The values with spin–orbit coupling rest on a further run, with no atom moved. All the others leave it out.", "The hull is built from a list of measured and predicted phases of these elements, in the same method. Most of those were relaxed by a learned potential and then loosely by DFT, which in a few left the potential's cell as it was.", "In our tests the cohesive energies of 22 transition metals missed by 0.4 eV per atom on average, and a compound carries its elements' errors in proportion.", "The states at the Fermi level are averaged over about 0.1 eV.", "A label such as Pd1 counts that element's sites, in the structure's order.", "The formation energy is relative to fcc Sr (ferromagnetic in r²SCAN, unlike the real metal; the moments lower that metal by about 8 meV per Sr atom), fcc Pd (ferromagnetic in r²SCAN, unlike the real metal; the moments lower that metal by about 10 meV per Pd atom), fcc Cu and rhombohedral Sb.", "Our list of phases has no other structure of this formula, so none was compared."], "structure": {"cell": {"a": 4.587, "c": 10.512}, "sites": [["Sr", "2g", 0, 0.5, 0.254], ["Pd", "1a", 0, 0, 0], ["Pd", "1b", 0.5, 0.5, 0], ["Pd", "2g", 0, 0.5, 0.6178], ["Cu", "1c", 0.5, 0.5, 0.5], ["Sb", "1d", 0, 0, 0.5], ["Sb", "2g", 0, 0.5, 0.8676]], "relaxed_in": "r²SCAN", "before_relaxation": {"source": "a calculated one from the Alexandria database", "space_group": "P-4m2", "cell": {"a": 4.61, "c": 10.646}, "sites": [["Sr", "2g", 0, 0.5, 0.2547], ["Pd", "1a", 0, 0, 0], ["Pd", "1b", 0.5, 0.5, 0], ["Pd", "2g", 0, 0.5, 0.6202], ["Cu", "1c", 0.5, 0.5, 0.5], ["Sb", "1d", 0, 0, 0.5], ["Sb", "2g", 0, 0.5, 0.8679]]}}, "values": {"formation_energy_eV_per_atom": -0.751, "energy_above_hull_meV_per_atom": 14, "cohesive_energy_eV_per_atom": 3.9, "band_gap_eV": 0.0, "states_at_fermi_level_per_eV_per_atom": 0.46, "unenhanced_sommerfeld_coefficient_mJ_per_K2_per_mol_of_atoms": 1.08, "density_g_per_cm3": 7.73, "volume_Å3_per_atom": 22.12, "magnetic_order": "none", "formation_energy_with_spin_orbit_eV_per_atom": -0.746, "band_gap_with_spin_orbit_eV": 0.0, "states_at_fermi_level_with_spin_orbit_per_eV_per_atom": 0.46, "dimensions_of_bonding": 3, "is_polar": false, "nearest_neighbours_Å": {"Pd–Cu": 2.61, "Pd–Sb": 2.61, "Sr–Cu": 3.46}, "neighbours": {"Sr": "2 Cu at 3.46 Å, 6 Sb (2 at 3.46 and 4 at 3.49 Å) and 8 Pd (4 at 3.51 and 4 at 3.52 Å) [1 more Sb at 4.06 Å]", "Pd1 and Pd2": "4 Sb at 2.68 Å, 4 Pd at 3.24 Å and 4 Sr at 3.52 Å", "Pd3": "2 Cu at 2.61 Å, 3 Sb (2 at 2.61 and 1 at 2.63 Å) and 4 Sr at 3.51 Å", "Cu": "4 Pd at 2.61 Å, 4 Sb at 3.24 Å and 4 Sr at 3.46 Å", "Sb1": "4 Pd at 2.61 Å, 4 Cu at 3.24 Å and 4 Sr at 3.46 Å", "Sb2": "5 Pd (1 at 2.63 and 4 at 2.68 Å) and 4 Sr at 3.49 Å [1 more Sr at 4.06 Å]"}, "lowest_mixture_of_other_formulas": [{"formula": "SrPd3Sb2", "space_group": "C2/m", "share_of_atoms": 0.6, "formation_energy_eV_per_atom": -0.769, "structure_is_from": "Alexandria"}, {"formula": "SrPdSb", "space_group": "P-6m2", "share_of_atoms": 0.3, "formation_energy_eV_per_atom": -1.013, "structure_is_by_analogy": true}, {"formula": "Cu", "share_of_atoms": 0.1}], "energy_above_that_mixture_meV_per_atom": 14}, "notes_on_the_results": {"notes": ["No lower state came from starting with parallel or opposed spins."]}, "run_times": {"relaxation_and_ground_state": ["The learned potential PET-MAD, first guess at the structure, which DFT may not use (10 atoms): 11 s on 4 vCPUs (Intel Xeon).", "r²SCAN single point, 8 runs: from 14 s (10 atoms, 144 k-points, light settings) to 63 s (20 atoms, 72 k-points, spin-polarised, light settings) on 4 vCPUs (AMD EPYC), summing to 3.5 min.", "r²SCAN single point, 2 runs (20 atoms, 72 k-points, spin-polarised, light settings): 27 to 33 s each on 16 vCPUs (AMD EPYC).", "r²SCAN relaxation (10 atoms, 192 k-points, 4 steps): 12 s on 16 vCPUs (AMD EPYC).", "r²SCAN single point with band energies (10 atoms, 196 k-points, bands at 121 k-points): 20 s on 16 vCPUs (AMD EPYC).", "r²SCAN single point with density of states (10 atoms, 147 k-points, 1,176-point k-mesh for the density of states): 14 s on 16 vCPUs (AMD EPYC).", "r²SCAN+SOC single point with density of states (10 atoms, 147 k-points, 1,176-point k-mesh for the density of states): 54 s on 16 vCPUs (AMD EPYC).", "Together these used 57 vCPU-minutes."]}}